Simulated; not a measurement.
{"step": "NHNH* → 2 NH*", "face": "W(110)", "about": "Part of a network of reactions for the thermal atomic layer deposition of W on itself. The slab was cut from the crystal at rev-vdW-DF2's lattice (a = 3.172 Å), and is 6.7 Å thick, with its lowest 50% of atoms held. In rev-vdW-DF2's tests of this slab with Cl, CO and an adatom, a finer k-mesh than the energies' moved an energy of adsorption by up to 0.04 eV (2.1%), a wider cell (where the site was the same) by 0.010 eV (0.5%), and more held layers by 0.02 eV (0.8%), where the percentages are of those energies' mean size.", "method": "Plane-wave PAW DFT in our DFT code. rev-vdW-DF2 made the structures and vibrations, from starts that learned potentials proposed, and r²SCAN+rVV10, optB88-vdW and RPBE are single points on those structures. optB88-vdW is close kin to rev-vdW-DF2, so their agreement shows little, and RPBE has no dispersion, so it binds large fragments too weakly. A star marks what is adsorbed. Each fragment is alone in its cell on a clean face, where a film that grows is crowded and rough. Energies are electronic, with no zero-point energy unless they say so. The slab is W64, with its lowest 32 atoms held, in a cell of 1.14 nm² by 22.5 Å, with a dipole correction. Its k-mesh is 3×3 for structures and 3×3 for energies, which are extrapolated from a Gaussian smearing of 0.2 eV. Each energy had a search for lower electronic states. rev-vdW-DF2's also tested for a magnet, and the other methods have spin only where it found one. Wavenumbers are with the slab held still, so by the reduced mass the stretch of a bond to one of its atoms is too low, by up to about half where that atom is much the lighter. Reactants and products are each at their lowest found, and apart, from runs that aren't among those timed here. Free molecules and solids were relaxed in rev-vdW-DF2 too, in cells and meshes of their own, and each method has one cutoff for them and the slab. Atoms count as bonded within 1.22 times the sum of their covalent radii plus 0.1 Å, and hollows of different stacking aren't told apart.", "search": "The learned potential PET-MAD began 18 scans and 40 guesses with the bonds half made, and refined the lowest, which it also tried at 24 other places. Another learned potential climbed from 32 copies of the lowest tops. DFT tried 3 of the lowest paths, and a lower one may exist. Moves between sites and conformers are taken to be faster than the step. One calculator jumped between all these structures, which is the likely cause of any warning on its trajectory's energy.", "known_errors": ["Against 15 barriers of small molecules on Ru, Rh, Ir and NiAl, derived from measurements (three are those of functionals that match molecular beams, one of them RPBE), the mean absolute error was 0.41 eV (46% of the mean size) in rev-vdW-DF2, 0.50 (55%) in r²SCAN+rVV10, 0.35 (39%) in optB88-vdW and 0.16 (18%) in RPBE. On average rev-vdW-DF2 put the 7 from the gas 0.56 eV (77%) too low, the 5 splittings on the surface 0.29 eV (31%) too low and the 3 recombinations 0.28 eV (22%) too high. In rev-vdW-DF2, 29 differences between them of over 0.2 eV (0.87 on average) were 58% off, and 86% had the right sign. So rev-vdW-DF2 missed our pass mark (0.2 eV and 25%, with differences under 50% off and 85% right in sign). RPBE met it. Trends between faces are barely tested. No measured case had a halogen, a precursor or a large ligand, or was on Mo or a silicide.", "A random 162 steps were searched again on PET-MAD alone, about three times as hard and from another seed. In rev-vdW-DF2 its top was over 0.1 eV lower (about 14% of a typical barrier) in 24, and that much higher in 11. Only 10 of the lower ones were converged saddles that lead to the products, and those were at most 0.5 eV lower.", "As a test of the program alone, VASP made r²SCAN+rVV10 single points on the same structures for 1099 steps of smaller fragments without spin. Its barriers differed from our DFT code's by a mean 0.004 eV (0.6% of their mean size), and by at most 0.03."], "outcome": "The top is a saddle that was converged on DFT's forces, with a negative curvature along its mode. DFT relaxations from its two sides gave the structures before and after it. Those could stop at 0.05 eV/Å, so either may be a shelf and no true minimum.", "top_above_the_reactants_eV": {"rev-vdW-DF2": 0.15, "r²SCAN+rVV10": 0.17, "optB88-vdW": 0.13, "RPBE": 0.17, "range": "0.04 eV, 26% of their mean size (0.04 eV without RPBE)"}, "top_above_the_free_molecule_eV": {"rev-vdW-DF2": -3.72, "r²SCAN+rVV10": -4.07, "optB88-vdW": -3.67, "RPBE": -2.78, "range": "1.29 eV, 36% of their mean size (0.40 eV without RPBE)", "signs": "agree"}, "reaction_energy_eV": {"rev-vdW-DF2": -2.57, "r²SCAN+rVV10": -2.78, "optB88-vdW": -2.58, "RPBE": -2.53, "range": "0.25 eV, 10% of their mean size (0.21 eV without RPBE)", "signs": "agree"}, "rates": {"about": "By transition-state theory, at kT/h over the highest in free energy of the top and the two sides, with no tunnelling, diffusion or count of equivalent paths. Where two fragments meet, a constant is per site, and is to be multiplied by both coverages. The adsorbate's atoms vibrate harmonically on a rigid slab, with imaginary modes and those under 50 cm⁻¹ raised to that, which understates the entropy of what is loosely bound.", "°C": [200, 300, 400], "forward": {"rev-vdW-DF2_zero_point_change_to_the_top_eV": -0.07, "rev-vdW-DF2_prefactor_over_the_top_at_300_°C_per_s": "1.2e+13", "log10_rate_constant_per_s": {"rev-vdW-DF2": [12.1, 12.4, 12.5], "r²SCAN+rVV10": [11.9, 12.2, 12.4], "optB88-vdW": [12.3, 12.5, 12.7], "RPBE": [12.0, 12.2, 12.4], "range": [0.4, 0.3, 0.3], "range_without_RPBE": [0.4, 0.3, 0.3]}}, "backward": {"rev-vdW-DF2_zero_point_change_to_the_top_eV": -0.01, "rev-vdW-DF2_prefactor_over_the_top_at_300_°C_per_s": "9.3e+12", "log10_rate_constant_per_s": {"rev-vdW-DF2": [-16.0, -10.9, -7.4], "r²SCAN+rVV10": [-18.5, -13.0, -9.1], "optB88-vdW": [-15.9, -10.8, -7.3], "RPBE": [-15.6, -10.6, -7.1], "range": [2.9, 2.4, 2.0], "range_without_RPBE": [2.6, 2.2, 1.8]}}, "from_the_gas": {"about": "Of an ideal gas that is trapped at every collision, and then either leaves or takes this step, on 15 sites a nm².", "collisions_per_site_and_s_at_10_Pa": [15000.0, 13000.0, 12000.0], "log10_chance_per_collision": {"rev-vdW-DF2": [0.0, 0.0, 0.0], "r²SCAN+rVV10": [0.0, 0.0, 0.0], "optB88-vdW": [0.0, 0.0, 0.0], "RPBE": [0.0, 0.0, 0.0], "range": [0.0, 0.0, 0.0], "range_without_RPBE": [0.0, 0.0, 0.0]}}}, "in_rev-vdW-DF2": {"apart": {"NHNH*": "N to 2 W (×2)", "NH*": "N to 3 W"}, "along_the_path": {"before": {"eV_against_the_top_on_the_structures_mesh": -0.15, "parting_N1–N3_Å": 1.49, "bonded": "N to 2 W (×2)"}, "top": {"eV_against_the_top_on_the_structures_mesh": 0.0, "parting_N1–N3_Å": 1.77, "bonded": "N to 2 W (×2)"}, "after": {"eV_against_the_top_on_the_structures_mesh": -2.79, "parting_N1–N3_Å": 4.61, "bonded": "N to 3 W (×2)"}}, "at_the_top": {"bonds_to_the_slab_Å": {"N1–W(s)": [2.07, 2.14], "N3–W(s)": [2.07, 2.14]}, "own_bonds_Å": {"N1–H2": 1.03, "N1–N3": 1.77, "N3–H4": 1.03}, "bader_charge_e": -1.21, "bader_charges_e": {"N1": -1.0, "H2": 0.39, "N3": -1.0, "H4": 0.39}, "work_function_eV": {"clean": 5.02, "with_it": 4.42}, "d_band_centre_of_the_bonded_atoms_when_clean_eV": 0.0, "largest_move_of_a_slab_atom_Å": 0.13, "wavenumbers_cm-1": "543i 148 360 385 524 539 598 670 928 973 3360 3364", "structure_Å": "N1 0.00 0.00 1.53; H2 0.04 -0.24 2.53; N3 -0.64 1.65 1.53; H4 -0.69 1.89 2.53; W(s) -1.32 -0.56 0.04; W(s) 1.50 -0.45 0.08; W(s) -2.15 2.10 0.08; W(s) 0.67 2.21 0.04"}}, "notes": ["No barrier was sought between the gas and its adsorbed state."], "run_times": ["a search for a fragment's poses with the learned potential PET-MAD (68 atoms): 119 s on 16 vCPUs (AMD EPYC).", "a search for a step's saddles with the learned potential PET-MAD (68 atoms): 581 s on 16 vCPUs (AMD EPYC).", "rev-vdW-DF2 search for a saddle and its ends in our DFT code, with the learned potential PET-MAD choosing the steps, 2 runs (68 atoms): 571 to 815 s each on 16 vCPUs (AMD EPYC).", "rev-vdW-DF2 relaxation of a slab in our DFT code (64 atoms): 78 s on 16 vCPUs (Intel Xeon).", "rev-vdW-DF2 single point on a slab in our DFT code, with a search for lower electronic states, 3 runs (64 to 68 atoms): 35 to 516 s each on 16 vCPUs (AMD EPYC, Intel Xeon).", "r²SCAN+rVV10 single point on a slab in our DFT code, with a search for lower electronic states, 2 runs (64 to 68 atoms): 161 to 196 s each on 16 vCPUs (AMD EPYC, Intel Xeon).", "optB88-vdW single point on a slab in our DFT code, with a search for lower electronic states, 2 runs (64 to 68 atoms): 52 to 75 s each on 16 vCPUs (AMD EPYC).", "RPBE single point on a slab in our DFT code, with a search for lower electronic states, 2 runs (64 to 68 atoms): 36 s each on 16 vCPUs (AMD EPYC).", "searches for saddles and their ends with a learned potential, and not DFT (68 atoms): 23 s on one shared H100.", "rev-vdW-DF2 force constants of an adsorbate by finite differences in our DFT code (68 atoms): 1,386 s on 16 vCPUs (Intel Xeon)."]}